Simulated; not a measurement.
{"formula": "Ta2Mo3", "space_group": "R-3m", "property": "plasma frequency and Fermi velocity", "method": {"name": "r²SCAN", "program": "The DFT code and BoltzTraP2 26.3.1", "known_error": "In our tests on 28 metals, its plasma frequencies missed the measured ones by 13% in the median and were mostly too high, most of all in the magnets Fe and FeSn, at 1.7 and 2.6 times the measured."}, "notes": ["BoltzTraP2 interpolated the bands from 627 irreducible k-points. The sums over the Fermi surface are at 300 K, without spin–orbit coupling. The plasma frequency is Drude's, unscreened. All electrons are taken to have one mean free path λ, which isn't calculated. Correlations that make electrons heavier are left out."], "caution": "The crystal's structure or ground state is in some doubt; see the notes after the results.", "structure": {"cell": {"a": 4.512, "c": 14.009}, "sites": [["Ta", "6c", 0, 0, 0.3964], ["Mo", "3a", 0, 0, 0], ["Mo", "6c", 0, 0, 0.1954]], "relaxed_in": "r²SCAN", "starting_structure": "a calculated one from the Alexandria database"}, "values": {"plasma_frequency_eV": 6.11, "rms_fermi_velocity_1e5_m_per_s": 7.3, "resistivity_times_mean_free_path_1e-16_ohm_m2": 10.3, "lowest_plasma_frequency_eV": 5.4, "highest_plasma_frequency_eV": 6.44, "resistivity_times_mean_free_path_along_best_axis_1e-16_ohm_m2": 9.41, "resistivity_times_mean_free_path_along_worst_axis_1e-16_ohm_m2": 12.9}, "ground_state": {"method": "r²SCAN", "program": "dft", "energy_above_hull_meV_per_atom": 14, "magnetic_order": "none"}, "notes_on_the_results": {"notes": ["The plasma frequency is 6.44 eV in the ab plane and 5.40 along c, with a root mean square of 6.11. On their own k-mesh, these sums have 0.44 states per eV and atom at the Fermi level.", "The resistivity times λ is 9.41 × 10⁻¹⁶ Ω m² in the ab plane and 12.9 along c, with a harmonic mean of 10.3.", "The remaining notes are on the crystal's structure and ground state.", "The crystal lies 14 meV per atom above another structure of this formula, one from Alexandria in space group I4/mmm."]}, "run_times": {"this_property": ["r²SCAN single point with band energies, 4 runs (5 atoms, 675 k-points): from 10 s (bands at 94 k-points) to 29 s (bands at 320 k-points) on 4 vCPUs (Intel Xeon), summing to 82 s.", "r²SCAN single point with band energies (5 atoms, 675 k-points, bands at 627 k-points): 7 s on 16 vCPUs (AMD EPYC).", "BoltzTraP2, band interpolation and Boltzmann transport, 3 runs (5 atoms, 4 bands): from 11 s (280 irreducible k-points) to 12 s (94 irreducible k-points) on 4 vCPUs (AMD EPYC), summing to 34 s.", "Together these used 9.6 vCPU-minutes."]}}